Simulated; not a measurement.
{"material": "Ta on ZnO(10-10)", "family": "contacts to zinc oxide and gallium oxide", "design": {"semiconductor": "ZnO", "face": "(10-10)", "contact": "Ta"}, "name": "Ta on ZnO(10-10)", "semiconductor": "ZnO", "semiconductor_face": "(10-10)", "contact": "Ta", "contact_structure": "bcc", "contact_space_group": "Im-3m", "spin": "none, so any magnetic order is left out", "terminating_element": null, "segregated_element": null, "method": "Periodic cells of alternating semiconductor and contact, each with two interfaces and its own orientation of the contact, which takes the strain. The learned potential PET-MAD chose each cell's endings and arrangement. Our DFT code then relaxed all but the semiconductor's middle in r²SCAN (PAW, 480 eV). A barrier joins r²SCAN's Fermi level to the bulk's HSE06 band edges through the electrostatic potential in that middle, with spin–orbit coupling in the valence edge. It and the interface energy are means of the cell's two interfaces. The interface energy is against the bulk semiconductor and the strained contact, whose strain energy is the learned potential's, at the chemical potentials given, which are in the middle of any range that is left free, and against the pure element for any added atoms. That with no reservoir has each cell at the potentials that favour it least, of those that the two crystals allow. A relaxation has settled once its forces are under 0.12 eV/Å and the next step promises under 0.03 eV, or once they are under 0.35 eV/Å and two steps have gained under 0.03 eV.", "check_against_measurements": {"summary": "This method failed its comparison with measurements on such contacts. Against published electron barriers of 28 contacts on ZnO and β-Ga₂O₃, it was 0.57 eV off (root mean square), and 0.28 eV too low on average. The difference between two contacts was 0.75 eV off, which is worse than the 0.25 eV of predicting none, as it makes barriers vary with the metal far more than measured ones do. Compounds and interface energies are unchecked. That comparison came before the search was made to favour stoichiometric faces, and a rerun of most of its cases was still worse than predicting none. The calculated gaps of ZnO and β-Ga₂O₃ are only 2.50 and 4.19 eV, against a measured 3.35 (as quoted in Allen's thesis, University of Canterbury, 2008) and 4.88 (as quoted by Mock et al., Physical Review B 96, 245205, 2017), so hole barriers are probably too low. So these values are this method's, and aren't known to be a real contact's.", "properties": {}}, "notes": ["every interface is clean and at 0 K; the search lets the outer 3 to 4 Å of each crystal mix, which for a reactive metal can take up most or all of the contact, as that may be only 11 Å thick", "the search is short and can miss the lowest arrangement, and the barriers have no image lowering or band bending", "the k-mesh is shifted to leave out the zone's centre, so states at a band's very edge aren't sampled; a negative barrier means that the Fermi level lies in the band, and its size is rough", "VASP supplied the band edges' small steps from the k-mesh to the true extrema, and the spin–orbit shift", "in choosing the cells, any more or less O than a stoichiometric face has was priced at whichever end of the semiconductor's range of chemical potentials favours it least"], "caution": "Some of these results are doubtful; see the notes after them.", "electron_barrier_eV": -0.15, "hole_barrier_eV": 2.65, "hse06_band_gap_eV": 2.5, "interface_energy_J_per_m2": -0.74, "interface_energy_with_no_reservoir_J_per_m2": 0.23, "values_are": "means over the cells", "cells_without_a_result": 0, "barrier_standard_error_eV": 0.16, "barrier_standard_error_is": "from the 0.27 eV by which such a contact's cells usually scatter", "chemical_potentials_against_the_elements_eV": {"Zn": -1.64, "O": -1.64, "Ta": 0.0}, "cells": [{"contact_face": "(100)", "contact_strains_percent": [5.4, -2.0], "area_angstrom2": 67.7, "formula": "O63Ta48Zn60", "electron_barrier_eV": -0.09, "hole_barrier_eV": 2.59, "interface_energy_J_per_m2": -0.58, "rough_electron_barriers_at_the_semiconductors_upper_and_lower_faces_from_the_field_in_its_middle_eV": [-0.23, 0.04], "k_mesh": [4, 4, 1], "largest_force_eV_per_angstrom": 0.101, "relaxation_settled": true, "thickest_mixed_layer_angstrom": 2.0, "contact_atoms": 48, "contact_atoms_over_3.6_angstrom_from_the_semiconductors": 22, "structure_from_the_learned_potential": {"lattice_angstrom": [[6.478, 0.0, 0.0], [0.0, 10.451, 0.0], [-2.15, -1.122, 34.333]], "species": ["Ta", "Ta", "Ta", "Ta", "Ta", "Ta", "Ta", "Ta", "Ta", "Ta", "Ta", "Ta", "O", "O", "O", "Ta", "Ta", "Ta", "Ta", "Ta", "Ta", "Zn", "Zn", "O", "O", "O", "O", "Zn", "Zn", "Zn", "Zn", "Zn", "Zn", "Zn", "O", "Zn", "O", "Zn", "O", "O", "O", "O", "O", "O", "Zn", "Zn", "Zn", "Zn", "Zn", "O", "Zn", "O", "Zn", "O", "Zn", "O", "Zn", "O", "Zn", "O", "Zn", "O", "Zn", "O", "Zn", "O", "Zn", "O", "Zn", "O", "Zn", "O", "Zn", "O", "Zn", "O", "Zn", "O", "Zn", "O", "Zn", "O", "Zn", "O", "Zn", "O", "Zn", "O", "Zn", "O", "Zn", "O", "Zn", "O", "Zn", "O", "Zn", "O", "Zn", "O", "Zn", "O", "Zn", "O", "Zn", "O", "Zn", "O", "Zn", "O", "Zn", "O", "Zn", "Zn", "Zn", "Zn", "O", "O", "O", "O", "Zn", "Zn", "O", "O", "O", "O", "Zn", "Zn", "Zn", "Zn", "Zn", "Zn", "O", "O", "Zn", "O", "O", "Ta", "Ta", "Ta", "O", "Ta", "Ta", "Ta", "O", "O", "O", "Ta", "Ta", "Ta", "Ta", "Ta", "Ta", "Ta", "Ta", "Ta", "Ta", "Ta", "Ta", "Ta", "Ta", "Ta", "Ta", "Ta", "Ta", "Ta", "Ta", "Ta", "Ta", "Ta", "Ta"], "cartesian_positions_angstrom": [[1.726, 5.674, -14.97], [4.994, 5.691, -14.973], [1.7, 9.171, -14.895], [4.984, 9.162, -14.892], [1.74, 2.201, -14.859], [4.972, 2.199, -14.86], [3.325, 0.352, -13.27], [3.304, 7.352, -13.271], [0.147, 4.059, -13.242], [3.342, 4.037, -13.202], [0.122, 0.442, -13.206], [0.128, 7.304, -13.192], [3.383, 5.806, -11.956], [5.171, 4.063, -11.71], [1.568, 3.971, -11.656], [4.854, 2.096, -11.708], [4.964, 8.923, -11.702], [1.832, 1.987, -11.609], [1.693, 8.989, -11.581], [5.233, 5.972, -11.116], [1.654, 5.886, -10.878], [6.294, 0.292, -10.33], [3.626, 0.287, -10.275], [4.83, 7.574, -10.037], [1.783, 7.656, -9.94], [0.068, 5.514, -9.696], [2.911, 5.091, -9.502], [3.367, 3.064, -9.41], [6.041, 2.521, -9.251], [0.039, 8.534, -9.295], [3.347, 8.619, -9.193], [1.711, 0.982, -9.102], [-0.009, 5.238, -7.642], [3.188, 5.258, -7.55], [6.448, 3.261, -7.516], [6.467, 10.487, -7.464], [3.251, 3.243, -7.438], [3.302, 10.48, -7.395], [-0.003, 8.46, -7.392], [3.266, 8.456, -7.294], [4.853, 5.807, -6.656], [1.562, 5.834, -6.615], [1.634, 0.655, -6.509], [4.895, 0.651, -6.505], [1.606, 2.666, -6.543], [4.849, 2.646, -6.494], [1.612, 7.8, -6.494], [4.889, 7.766, -6.475], [4.861, -0.012, -4.621], [4.863, 8.467, -4.657], [4.86, 5.248, -4.694], [4.861, 3.268, -4.662], [1.618, -0.006, -4.622], [1.617, 8.473, -4.661], [1.615, 5.242, -4.682], [1.616, 3.259, -4.686], [3.239, 7.846, -3.74], [3.239, 5.866, -3.74], [3.239, 2.62, -3.74], [3.239, 0.64, -3.74], [6.478, 7.846, -3.74], [6.478, 5.866, -3.74], [6.478, 2.62, -3.74], [6.478, 0.64, -3.74], [6.478, 0.008, -1.87], [6.478, 8.479, -1.87], [6.478, 5.233, -1.87], [6.478, 3.253, -1.87], [3.239, 0.008, -1.87], [3.239, 8.479, -1.87], [3.239, 5.233, -1.87], [3.239, 3.253, -1.87], [4.858, 7.846, -0.935], [4.858, 5.866, -0.935], [4.858, 2.62, -0.935], [4.858, 0.64, -0.935], [1.619, 7.846, -0.935], [1.619, 5.866, -0.935], [1.619, 2.62, -0.935], [1.619, 0.64, -0.935], [1.619, 0.008, 0.935], [1.619, 8.479, 0.935], [1.619, 5.233, 0.935], [1.619, 3.253, 0.935], [4.858, 0.008, 0.935], [4.858, 8.479, 0.935], [4.858, 5.233, 0.935], [4.858, 3.253, 0.935], [6.478, 7.846, 1.87], [6.478, 5.866, 1.87], [6.478, 2.62, 1.87], [6.478, 0.64, 1.87], [3.239, 7.846, 1.87], [3.239, 5.866, 1.87], [3.239, 2.62, 1.87], [3.239, 0.64, 1.87], [3.239, 0.008, 3.74], [3.239, 8.479, 3.74], [3.239, 5.233, 3.74], [3.239, 3.253, 3.74], [6.478, 0.008, 3.74], [6.478, 8.479, 3.74], [6.478, 5.233, 3.74], [6.478, 3.253, 3.74], [1.637, 7.857, 4.68], [1.614, 5.872, 4.679], [1.607, 2.603, 4.652], [1.619, 0.623, 4.697], [4.855, 7.877, 4.671], [4.847, 5.899, 4.62], [4.868, 2.598, 4.621], [4.861, 0.628, 4.675], [4.737, 5.24, 6.421], [4.848, 10.432, 6.513], [1.674, 10.414, 6.546], [1.528, 5.23, 6.519], [4.881, 3.259, 6.508], [4.928, 8.458, 6.588], [1.527, 3.243, 6.563], [1.786, 8.436, 6.626], [3.23, 2.732, 7.289], [0.128, 7.769, 7.414], [3.266, 0.74, 7.376], [0.027, 0.637, 7.451], [6.344, 5.792, 7.356], [3.152, 5.809, 7.479], [6.422, 2.62, 7.561], [3.392, 7.789, 7.662], [6.183, 10.332, 9.152], [3.278, 4.729, 9.123], [5.861, 5.352, 9.196], [2.924, 1.368, 9.255], [4.324, 7.932, 9.563], [6.077, 2.75, 9.591], [6.298, 7.909, 9.82], [1.278, 4.78, 9.708], [2.645, 10.046, 9.961], [4.23, 9.442, 11.027], [4.528, 3.111, 10.884], [1.154, 3.16, 10.921], [2.567, 7.842, 11.162], [4.292, 6.438, 11.139], [1.315, 6.188, 11.174], [1.261, 9.556, 11.376], [1.088, 1.154, 11.386], [4.43, 1.084, 11.39], [5.844, 9.752, 12.533], [6.036, 4.54, 12.831], [2.808, 1.184, 12.874], [2.83, 4.557, 12.86], [6.037, 1.391, 12.862], [6.013, 7.702, 12.877], [2.775, 7.996, 13.223], [4.401, 2.874, 14.537], [1.224, 2.869, 14.54], [1.185, 6.208, 14.581], [1.219, 9.834, 14.598], [4.494, 9.813, 14.462], [4.431, 6.225, 14.585], [6.049, 1.096, 16.119], [6.046, 8.066, 16.155], [6.062, 4.531, 16.195], [2.832, 1.064, 16.181], [2.828, 8.087, 16.212], [2.811, 4.529, 16.209], [4.442, 2.791, 17.827], [4.452, 9.815, 17.815], [4.443, 6.317, 17.798], [1.204, 2.783, 17.839], [1.196, 9.81, 17.8], [1.192, 6.327, 17.815]]}, "structure_relaxed_in_r2scan": {"lattice_angstrom": [[6.478, 0.0, 0.0], [0.0, 10.451, 0.0], [-2.222, -1.113, 34.228]], "species": ["Ta", "Ta", "Ta", "Ta", "Ta", "Ta", "Ta", "Ta", "Ta", "Ta", "Ta", "Ta", "O", "O", "O", "Ta", "Ta", "Ta", "Ta", "Ta", "Ta", "Zn", "Zn", "O", "O", "O", "O", "Zn", "Zn", "Zn", "Zn", "Zn", "Zn", "Zn", "O", "Zn", "O", "Zn", "O", "O", "O", "O", "O", "O", "Zn", "Zn", "Zn", "Zn", "Zn", "O", "Zn", "O", "Zn", "O", "Zn", "O", "Zn", "O", "Zn", "O", "Zn", "O", "Zn", "O", "Zn", "O", "Zn", "O", "Zn", "O", "Zn", "O", "Zn", "O", "Zn", "O", "Zn", "O", "Zn", "O", "Zn", "O", "Zn", "O", "Zn", "O", "Zn", "O", "Zn", "O", "Zn", "O", "Zn", "O", "Zn", "O", "Zn", "O", "Zn", "O", "Zn", "O", "Zn", "O", "Zn", "O", "Zn", "O", "Zn", "O", "Zn", "O", "Zn", "Zn", "Zn", "Zn", "O", "O", "O", "O", "Zn", "Zn", "O", "O", "O", "O", "Zn", "Zn", "Zn", "Zn", "Zn", "Zn", "O", "O", "Zn", "O", "O", "Ta", "Ta", "Ta", "O", "Ta", "Ta", "Ta", "O", "O", "O", "Ta", "Ta", "Ta", "Ta", "Ta", "Ta", "Ta", "Ta", "Ta", "Ta", "Ta", "Ta", "Ta", "Ta", "Ta", "Ta", "Ta", "Ta", "Ta", "Ta", "Ta", "Ta", "Ta", "Ta"], "cartesian_positions_angstrom": [[1.752, 5.744, -14.93], [5.011, 5.747, -14.935], [1.7, 9.206, -14.859], [5.012, 9.215, -14.865], [1.732, 2.256, -14.829], [5.007, 2.245, -14.829], [3.351, 0.357, -13.339], [3.331, 7.397, -13.246], [0.16, 4.175, -13.214], [3.36, 4.091, -13.189], [0.125, 0.473, -13.216], [0.155, 7.347, -13.186], [3.397, 5.859, -11.906], [5.199, 4.09, -11.676], [1.55, 4.015, -11.624], [4.815, 2.125, -11.75], [4.99, 8.894, -11.705], [1.912, 2.023, -11.693], [1.706, 8.986, -11.634], [5.221, 6.001, -11.086], [1.655, 5.933, -10.907], [6.29, 0.339, -10.367], [3.681, 0.309, -10.23], [4.844, 7.613, -9.98], [1.794, 7.706, -9.928], [0.09, 5.54, -9.678], [2.99, 5.154, -9.53], [3.393, 3.09, -9.434], [6.091, 2.532, -9.251], [0.062, 8.581, -9.283], [3.35, 8.626, -9.173], [1.716, 0.975, -9.162], [-0.001, 5.27, -7.647], [3.194, 5.292, -7.583], [6.442, 3.301, -7.499], [6.476, 10.539, -7.495], [3.243, 3.283, -7.447], [3.283, 10.536, -7.438], [0.005, 8.505, -7.368], [3.268, 8.505, -7.26], [4.856, 5.839, -6.647], [1.572, 5.864, -6.608], [1.624, 0.691, -6.48], [4.891, 0.682, -6.512], [1.607, 2.678, -6.555], [4.835, 2.671, -6.51], [1.618, 7.833, -6.494], [4.894, 7.803, -6.48], [4.861, 0.002, -4.658], [4.864, 8.477, -4.636], [4.86, 5.254, -4.715], [4.859, 3.278, -4.652], [1.618, -0.001, -4.646], [1.617, 8.476, -4.637], [1.616, 5.246, -4.703], [1.616, 3.271, -4.674], [3.239, 7.846, -3.74], [3.239, 5.866, -3.74], [3.239, 2.62, -3.74], [3.239, 0.64, -3.74], [6.478, 7.846, -3.74], [6.478, 5.866, -3.74], [6.478, 2.62, -3.74], [6.478, 0.64, -3.74], [6.478, 0.008, -1.87], [6.478, 8.479, -1.87], [6.478, 5.233, -1.87], [6.478, 3.253, -1.87], [3.239, 0.008, -1.87], [3.239, 8.479, -1.87], [3.239, 5.233, -1.87], [3.239, 3.253, -1.87], [4.858, 7.846, -0.935], [4.858, 5.866, -0.935], [4.858, 2.62, -0.935], [4.858, 0.64, -0.935], [1.619, 7.846, -0.935], [1.619, 5.866, -0.935], [1.619, 2.62, -0.935], [1.619, 0.64, -0.935], [1.619, 0.008, 0.935], [1.619, 8.479, 0.935], [1.619, 5.233, 0.935], [1.619, 3.253, 0.935], [4.858, 0.008, 0.935], [4.858, 8.479, 0.935], [4.858, 5.233, 0.935], [4.858, 3.253, 0.935], [6.478, 7.846, 1.87], [6.478, 5.866, 1.87], [6.478, 2.62, 1.87], [6.478, 0.64, 1.87], [3.239, 7.846, 1.87], [3.239, 5.866, 1.87], [3.239, 2.62, 1.87], [3.239, 0.64, 1.87], [3.239, 0.008, 3.74], [3.239, 8.479, 3.74], [3.239, 5.233, 3.74], [3.239, 3.253, 3.74], [6.478, 0.008, 3.74], [6.478, 8.479, 3.74], [6.478, 5.233, 3.74], [6.478, 3.253, 3.74], [1.634, 7.857, 4.697], [1.614, 5.873, 4.663], [1.606, 2.61, 4.676], [1.617, 0.633, 4.686], [4.857, 7.879, 4.688], [4.848, 5.902, 4.606], [4.867, 2.605, 4.643], [4.861, 0.637, 4.663], [4.769, 5.274, 6.432], [4.844, 10.443, 6.52], [1.674, 10.425, 6.558], [1.531, 5.265, 6.533], [4.887, 3.289, 6.506], [4.942, 8.476, 6.573], [1.527, 3.272, 6.566], [1.795, 8.452, 6.604], [3.234, 2.754, 7.32], [0.145, 7.832, 7.505], [3.265, 0.766, 7.371], [0.022, 0.656, 7.445], [6.359, 5.839, 7.365], [3.17, 5.839, 7.448], [6.421, 2.631, 7.567], [3.396, 7.819, 7.661], [6.203, 10.235, 9.102], [3.276, 4.818, 9.13], [5.88, 5.375, 9.233], [2.973, 1.378, 9.279], [4.268, 7.96, 9.513], [6.074, 2.815, 9.56], [6.246, 7.903, 9.881], [1.312, 4.83, 9.712], [2.577, 10.023, 9.9], [4.17, 9.468, 10.938], [4.546, 3.162, 10.852], [1.155, 3.203, 10.932], [2.554, 7.816, 11.166], [4.271, 6.415, 11.153], [1.266, 6.208, 11.235], [1.237, 9.596, 11.395], [1.062, 1.188, 11.306], [4.43, 1.057, 11.302], [6.062, 9.822, 12.863], [6.001, 4.58, 12.88], [2.801, 1.177, 12.809], [2.791, 4.588, 12.902], [6.005, 1.465, 12.777], [5.936, 7.713, 12.845], [2.787, 8.046, 13.219], [4.368, 2.899, 14.514], [1.169, 2.901, 14.499], [1.117, 6.261, 14.565], [1.112, 9.888, 14.478], [4.466, 9.888, 14.427], [4.377, 6.228, 14.59], [5.996, 1.121, 16.096], [5.98, 8.109, 16.12], [6.02, 4.545, 16.164], [2.785, 1.102, 16.136], [2.774, 8.114, 16.146], [2.755, 4.526, 16.176], [4.384, 2.804, 17.793], [4.392, 9.86, 17.738], [4.39, 6.359, 17.741], [1.165, 2.774, 17.81], [1.134, 9.845, 17.68], [1.133, 6.377, 17.754]]}}, {"contact_face": "(310)", "contact_strains_percent": [0.0, -2.0], "area_angstrom2": 67.7, "formula": "O76Ta48Zn72", "electron_barrier_eV": -0.01, "hole_barrier_eV": 2.51, "interface_energy_J_per_m2": -0.31, "k_mesh": [4, 4, 1], "largest_force_eV_per_angstrom": 0.115, "relaxation_settled": true, "thickest_mixed_layer_angstrom": 0.0, "contact_atoms": 48, "contact_atoms_over_3.6_angstrom_from_the_semiconductors": 28, "structure_from_the_learned_potential": {"lattice_angstrom": [[6.478, 0.0, 0.0], [0.0, 10.451, 0.0], [-1.538, 0.005, 38.776]], "species": ["Ta", "Ta", "Ta", "Ta", "Ta", "Ta", "Ta", "Ta", "Ta", "Ta", "Ta", "Ta", "Ta", "Ta", "O", "Ta", "Ta", "O", "Zn", "Zn", "O", "Zn", "O", "O", "O", "Zn", "O", "O", "O", "Zn", "Zn", "Zn", "O", "Zn", "Zn", "O", "Zn", "Zn", "O", "O", "O", "Zn", "O", "O", "O", "Zn", "Zn", "Zn", "O", "Zn", "O", "O", "O", "O", "Zn", "Zn", "Zn", "Zn", "Zn", "O", "Zn", "O", "Zn", "O", "Zn", "O", "Zn", "O", "Zn", "O", "Zn", "O", "Zn", "O", "Zn", "O", "Zn", "O", "Zn", "O", "Zn", "O", "Zn", "O", "Zn", "O", "Zn", "O", "Zn", "O", "Zn", "O", "Zn", "O", "Zn", "O", "Zn", "O", "Zn", "O", "Zn", "O", "Zn", "O", "Zn", "O", "Zn", "O", "Zn", "O", "Zn", "O", "Zn", "O", "Zn", "O", "Zn", "O", "Zn", "O", "Zn", "O", "Zn", "Zn", "Zn", "Zn", "O", "O", "O", "O", "Zn", "Zn", "Zn", "Zn", "O", "O", "O", "O", "Zn", "Zn", "Zn", "Zn", "O", "O", "O", "O", "O", "O", "Zn", "Zn", "Zn", "Zn", "O", "O", "Zn", "Zn", "O", "O", "O", "O", "Zn", "Zn", "O", "O", "Ta", "Ta", "Ta", "Ta", "Ta", "Ta", "Ta", "Ta", "Ta", "Ta", "Ta", "Ta", "Ta", "Ta", "Ta", "Ta", "Ta", "Ta", "Ta", "Ta", "Ta", "Ta", "Ta", "Ta", "Ta", "Ta", "Ta", "Ta", "Ta", "Ta", "Ta", "Ta"], "cartesian_positions_angstrom": [[5.6, 1.626, -16.771], [3.956, 6.838, -16.688], [0.726, 6.85, -16.687], [2.37, 1.617, -16.694], [4.037, 9.953, -15.732], [2.298, 4.774, -15.684], [5.555, 4.737, -15.684], [0.771, 9.993, -15.705], [5.651, 7.87, -14.606], [2.418, 7.939, -14.599], [3.945, 2.664, -14.524], [0.66, 2.693, -14.462], [2.529, 0.252, -13.44], [3.828, 5.571, -13.402], [5.507, 1.978, -13.365], [0.645, 5.556, -13.363], [5.823, 0.042, -13.352], [0.584, 3.658, -12.68], [4.283, 8.239, -12.318], [0.979, 8.182, -12.306], [4.086, 0.082, -12.166], [2.407, 3.005, -12.144], [0.949, 0.126, -12.14], [2.31, 5.478, -12.091], [5.355, 5.5, -12.068], [4.971, 3.356, -12.027], [1.496, 8.409, -10.386], [4.722, 8.384, -10.366], [1.792, 3.157, -10.261], [4.72, 10.362, -10.19], [1.732, 5.139, -10.173], [1.504, 10.378, -10.173], [4.968, 3.266, -10.127], [4.953, 5.279, -10.078], [6.371, 7.807, -9.391], [6.343, 0.592, -9.361], [3.1, 7.802, -9.379], [0.144, 2.568, -9.349], [3.118, 0.579, -9.323], [0.148, 5.841, -9.304], [3.309, 5.845, -9.273], [3.352, 2.549, -9.249], [6.44, 8.448, -7.538], [3.199, 8.44, -7.524], [0.049, 3.208, -7.488], [6.435, 10.425, -7.445], [0.042, 5.186, -7.412], [3.202, 10.41, -7.414], [3.273, 3.222, -7.429], [3.263, 5.199, -7.388], [1.577, 0.607, -6.544], [4.825, 0.615, -6.543], [4.898, 5.848, -6.536], [1.643, 5.854, -6.518], [4.826, 7.827, -6.556], [1.578, 7.831, -6.55], [4.91, 2.597, -6.519], [1.646, 2.587, -6.508], [4.858, -0.004, -4.647], [4.856, 8.468, -4.701], [4.86, 5.23, -4.645], [4.864, 3.249, -4.677], [1.617, -0.004, -4.645], [1.616, 8.469, -4.697], [1.619, 5.227, -4.637], [1.621, 3.248, -4.672], [3.239, 7.846, -3.74], [3.239, 5.866, -3.74], [3.239, 2.62, -3.74], [3.239, 0.64, -3.74], [6.478, 7.846, -3.74], [6.478, 5.866, -3.74], [6.478, 2.62, -3.74], [6.478, 0.64, -3.74], [6.478, 0.008, -1.87], [6.478, 8.479, -1.87], [6.478, 5.233, -1.87], [6.478, 3.253, -1.87], [3.239, 0.008, -1.87], [3.239, 8.479, -1.87], [3.239, 5.233, -1.87], [3.239, 3.253, -1.87], [4.858, 7.846, -0.935], [4.858, 5.866, -0.935], [4.858, 2.62, -0.935], [4.858, 0.64, -0.935], [1.619, 7.846, -0.935], [1.619, 5.866, -0.935], [1.619, 2.62, -0.935], [1.619, 0.64, -0.935], [1.619, 0.008, 0.935], [1.619, 8.479, 0.935], [1.619, 5.233, 0.935], [1.619, 3.253, 0.935], [4.858, 0.008, 0.935], [4.858, 8.479, 0.935], [4.858, 5.233, 0.935], [4.858, 3.253, 0.935], [6.478, 7.846, 1.87], [6.478, 5.866, 1.87], [6.478, 2.62, 1.87], [6.478, 0.64, 1.87], [3.239, 7.846, 1.87], [3.239, 5.866, 1.87], [3.239, 2.62, 1.87], [3.239, 0.64, 1.87], [3.239, 0.008, 3.74], [3.239, 8.479, 3.74], [3.239, 5.233, 3.74], [3.239, 3.253, 3.74], [6.478, 0.008, 3.74], [6.478, 8.479, 3.74], [6.478, 5.233, 3.74], [6.478, 3.253, 3.74], [1.621, 7.838, 4.646], [1.616, 5.858, 4.69], [1.617, 2.619, 4.649], [1.621, 0.639, 4.679], [4.86, 7.845, 4.649], [4.856, 5.864, 4.679], [4.857, 2.612, 4.646], [4.862, 0.633, 4.69], [1.636, 10.434, 6.516], [4.84, 5.208, 6.515], [4.892, 10.446, 6.54], [1.585, 5.22, 6.54], [4.911, 8.466, 6.537], [1.569, 3.24, 6.538], [4.814, 3.229, 6.54], [1.666, 8.455, 6.54], [3.186, 2.593, 7.424], [3.294, 7.819, 7.424], [6.432, 2.586, 7.434], [0.048, 7.812, 7.434], [3.253, 0.615, 7.472], [3.225, 5.841, 7.472], [0.041, 0.608, 7.504], [6.436, 5.833, 7.504], [3.283, 10.407, 9.295], [3.195, 5.182, 9.295], [0.12, 10.405, 9.348], [6.356, 5.18, 9.348], [3.064, 3.209, 9.327], [3.417, 8.434, 9.327], [6.327, 3.207, 9.332], [0.154, 8.432, 9.332], [1.536, 5.849, 10.182], [4.942, 0.624, 10.182], [4.692, 2.587, 10.199], [1.789, 7.812, 10.2], [1.452, 2.506, 10.201], [5.029, 7.733, 10.203], [1.72, 0.561, 10.393], [4.757, 5.787, 10.394], [1.776, 5.182, 11.93], [4.702, 10.407, 11.932], [0.945, 3.279, 12.054], [5.54, 8.508, 12.051], [4.202, 3.107, 12.097], [2.281, 8.327, 12.097], [4.24, 5.427, 12.312], [2.235, 0.202, 12.315], [5.714, 1.123, 13.247], [0.761, 6.348, 13.246], [5.845, 3.116, 13.345], [0.636, 8.34, 13.347], [3.892, 8.201, 13.43], [2.588, 2.974, 13.432], [4.084, 0.605, 14.506], [2.388, 5.828, 14.505], [5.72, 5.924, 14.583], [0.752, 0.697, 14.586], [2.372, 8.962, 15.661], [4.105, 3.736, 15.667], [0.848, 3.737, 15.668], [5.627, 8.96, 15.666], [2.47, 1.653, 16.685], [4.007, 6.875, 16.681], [0.793, 6.862, 16.739], [5.687, 1.637, 16.741], [5.663, 4.801, 17.776], [2.44, 4.794, 17.779], [0.817, 10.022, 17.773], [4.04, 10.018, 17.77], [0.827, 2.691, 18.842], [4.059, 2.685, 18.852], [2.426, 7.899, 18.839], [5.654, 7.906, 18.832], [2.442, 0.585, 19.921], [5.693, 0.586, 19.92], [4.041, 5.802, 19.939], [0.795, 5.808, 19.935], [4.07, 8.912, 20.974], [0.829, 8.915, 20.978], [5.665, 3.694, 21.006], [2.415, 3.695, 21.0]]}, "structure_relaxed_in_r2scan": {"lattice_angstrom": [[6.478, 0.0, 0.0], [0.0, 10.451, 0.0], [-1.549, -0.076, 38.775]], "species": ["Ta", "Ta", "Ta", "Ta", "Ta", "Ta", "Ta", "Ta", "Ta", "Ta", "Ta", "Ta", "Ta", "Ta", "O", "Ta", "Ta", "O", "Zn", "Zn", "O", "Zn", "O", "O", "O", "Zn", "O", "O", "O", "Zn", "Zn", "Zn", "O", "Zn", "Zn", "O", "Zn", "Zn", "O", "O", "O", "Zn", "O", "O", "O", "Zn", "Zn", "Zn", "O", "Zn", "O", "O", "O", "O", "Zn", "Zn", "Zn", "Zn", "Zn", "O", "Zn", "O", "Zn", "O", "Zn", "O", "Zn", "O", "Zn", "O", "Zn", "O", "Zn", "O", "Zn", "O", "Zn", "O", "Zn", "O", "Zn", "O", "Zn", "O", "Zn", "O", "Zn", "O", "Zn", "O", "Zn", "O", "Zn", "O", "Zn", "O", "Zn", "O", "Zn", "O", "Zn", "O", "Zn", "O", "Zn", "O", "Zn", "O", "Zn", "O", "Zn", "O", "Zn", "O", "Zn", "O", "Zn", "O", "Zn", "O", "Zn", "O", "Zn", "Zn", "Zn", "Zn", "O", "O", "O", "O", "Zn", "Zn", "Zn", "Zn", "O", "O", "O", "O", "Zn", "Zn", "Zn", "Zn", "O", "O", "O", "O", "O", "O", "Zn", "Zn", "Zn", "Zn", "O", "O", "Zn", "Zn", "O", "O", "O", "O", "Zn", "Zn", "O", "O", "Ta", "Ta", "Ta", "Ta", "Ta", "Ta", "Ta", "Ta", "Ta", "Ta", "Ta", "Ta", "Ta", "Ta", "Ta", "Ta", "Ta", "Ta", "Ta", "Ta", "Ta", "Ta", "Ta", "Ta", "Ta", "Ta", "Ta", "Ta", "Ta", "Ta", "Ta", "Ta"], "cartesian_positions_angstrom": [[5.626, 1.575, -16.752], [3.968, 6.82, -16.733], [0.736, 6.832, -16.743], [2.381, 1.621, -16.737], [4.038, 9.977, -15.73], [2.316, 4.748, -15.701], [5.54, 4.761, -15.714], [0.833, 9.981, -15.731], [5.654, 7.834, -14.651], [2.451, 7.891, -14.65], [3.976, 2.596, -14.548], [0.652, 2.706, -14.481], [2.511, 0.239, -13.428], [3.826, 5.583, -13.455], [5.542, 1.984, -13.293], [0.7, 5.556, -13.447], [5.71, 0.064, -13.488], [0.596, 3.703, -12.71], [4.421, 8.258, -12.287], [0.895, 8.326, -12.372], [4.059, 0.047, -12.114], [2.439, 3.056, -12.205], [0.958, 0.153, -12.132], [2.308, 5.601, -12.094], [5.335, 5.581, -12.039], [4.979, 3.441, -12.052], [1.479, 8.441, -10.397], [4.723, 8.409, -10.303], [1.791, 3.209, -10.275], [4.713, 10.403, -10.215], [1.737, 5.193, -10.229], [1.494, 10.423, -10.221], [4.961, 3.307, -10.126], [4.952, 5.338, -10.108], [6.383, 7.834, -9.394], [6.332, 0.626, -9.35], [3.074, 7.834, -9.401], [0.144, 2.603, -9.385], [3.102, 0.612, -9.311], [0.159, 5.867, -9.293], [3.307, 5.877, -9.261], [3.345, 2.586, -9.277], [6.438, 8.467, -7.512], [3.188, 8.456, -7.507], [0.048, 3.22, -7.483], [6.43, 10.446, -7.47], [0.044, 5.198, -7.439], [3.194, 10.427, -7.439], [3.269, 3.237, -7.422], [3.26, 5.214, -7.414], [1.57, 0.618, -6.533], [4.818, 0.625, -6.535], [4.899, 5.855, -6.532], [1.642, 5.861, -6.508], [4.818, 7.835, -6.571], [1.574, 7.837, -6.554], [4.907, 2.607, -6.536], [1.644, 2.597, -6.522], [4.858, -0.003, -4.665], [4.855, 8.467, -4.69], [4.86, 5.23, -4.664], [4.864, 3.249, -4.669], [1.617, -0.002, -4.661], [1.616, 8.471, -4.68], [1.619, 5.226, -4.651], [1.621, 3.247, -4.662], [3.239, 7.846, -3.74], [3.239, 5.866, -3.74], [3.239, 2.62, -3.74], [3.239, 0.64, -3.74], [6.478, 7.846, -3.74], [6.478, 5.866, -3.74], [6.478, 2.62, -3.74], [6.478, 0.64, -3.74], [6.478, 0.008, -1.87], [6.478, 8.479, -1.87], [6.478, 5.233, -1.87], [6.478, 3.253, -1.87], [3.239, 0.008, -1.87], [3.239, 8.479, -1.87], [3.239, 5.233, -1.87], [3.239, 3.253, -1.87], [4.858, 7.846, -0.935], [4.858, 5.866, -0.935], [4.858, 2.62, -0.935], [4.858, 0.64, -0.935], [1.619, 7.846, -0.935], [1.619, 5.866, -0.935], [1.619, 2.62, -0.935], [1.619, 0.64, -0.935], [1.619, 0.008, 0.935], [1.619, 8.479, 0.935], [1.619, 5.233, 0.935], [1.619, 3.253, 0.935], [4.858, 0.008, 0.935], [4.858, 8.479, 0.935], [4.858, 5.233, 0.935], [4.858, 3.253, 0.935], [6.478, 7.846, 1.87], [6.478, 5.866, 1.87], [6.478, 2.62, 1.87], [6.478, 0.64, 1.87], [3.239, 7.846, 1.87], [3.239, 5.866, 1.87], [3.239, 2.62, 1.87], [3.239, 0.64, 1.87], [3.239, 0.008, 3.74], [3.239, 8.479, 3.74], [3.239, 5.233, 3.74], [3.239, 3.253, 3.74], [6.478, 0.008, 3.74], [6.478, 8.479, 3.74], [6.478, 5.233, 3.74], [6.478, 3.253, 3.74], [1.621, 7.835, 4.663], [1.616, 5.856, 4.681], [1.618, 2.617, 4.664], [1.62, 0.636, 4.668], [4.86, 7.843, 4.664], [4.857, 5.862, 4.668], [4.856, 2.609, 4.662], [4.861, 0.63, 4.68], [1.631, 10.435, 6.528], [4.846, 5.209, 6.528], [4.887, 10.449, 6.557], [1.59, 5.224, 6.558], [4.91, 8.469, 6.529], [1.568, 3.244, 6.528], [4.81, 3.23, 6.532], [1.667, 8.455, 6.534], [3.182, 2.601, 7.449], [3.295, 7.826, 7.45], [6.432, 2.591, 7.453], [0.045, 7.817, 7.456], [3.247, 0.622, 7.462], [3.231, 5.847, 7.463], [0.037, 0.612, 7.495], [6.44, 5.839, 7.495], [3.258, 10.434, 9.322], [3.22, 5.21, 9.323], [0.113, 10.423, 9.382], [6.362, 5.199, 9.381], [3.057, 3.233, 9.316], [3.42, 8.457, 9.318], [6.328, 3.225, 9.313], [0.148, 8.449, 9.318], [1.552, 5.883, 10.167], [4.925, 0.659, 10.167], [4.695, 2.623, 10.214], [1.783, 7.847, 10.219], [1.45, 2.53, 10.245], [5.026, 7.758, 10.253], [1.708, 0.588, 10.392], [4.769, 5.814, 10.397], [1.784, 5.218, 11.941], [4.684, 10.452, 11.942], [0.939, 3.359, 12.011], [5.529, 8.592, 12.018], [4.235, 3.193, 12.059], [2.254, 8.411, 12.064], [4.211, 5.369, 12.424], [2.254, 0.144, 12.422], [5.735, 1.196, 13.2], [0.742, 6.426, 13.193], [5.869, 3.152, 13.362], [0.612, 8.388, 13.37], [3.864, 8.197, 13.463], [2.614, 2.971, 13.467], [4.118, 0.699, 14.551], [2.355, 5.923, 14.541], [5.742, 5.983, 14.628], [0.734, 0.747, 14.629], [2.377, 9.019, 15.652], [4.101, 3.798, 15.643], [0.89, 3.797, 15.693], [5.586, 9.024, 15.702], [2.47, 1.704, 16.714], [4.008, 6.921, 16.707], [0.767, 6.941, 16.757], [5.706, 1.719, 16.774], [5.657, 4.817, 17.748], [2.443, 4.819, 17.792], [0.817, 10.036, 17.78], [4.041, 10.046, 17.812], [0.854, 2.686, 18.857], [4.051, 2.692, 18.836], [2.429, 7.901, 18.828], [5.623, 7.886, 18.829], [2.449, 0.534, 19.895], [5.716, 0.555, 19.922], [4.034, 5.76, 19.925], [0.774, 5.772, 19.929], [4.074, 8.851, 20.951], [0.834, 8.836, 20.964], [5.665, 3.635, 21.006], [2.408, 3.632, 20.971]]}}, {"contact_face": "(211)", "contact_strains_percent": [0.7, -5.7], "area_angstrom2": 50.8, "formula": "O51Ta36Zn45", "electron_barrier_eV": -0.35, "hole_barrier_eV": 2.85, "interface_energy_J_per_m2": -1.33, "rough_electron_barriers_at_the_semiconductors_upper_and_lower_faces_from_the_field_in_its_middle_eV": [-0.69, -0.01], "k_mesh": [6, 4, 1], "largest_force_eV_per_angstrom": 0.067, "relaxation_settled": true, "thickest_mixed_layer_angstrom": 0.9, "contact_atoms": 36, "contact_atoms_over_3.6_angstrom_from_the_semiconductors": 19, "structure_from_the_learned_potential": {"lattice_angstrom": [[0.0, 5.226, 0.0], [-9.716, 0.0, 0.0], [3.343, 0.688, 34.434]], "species": ["Ta", "Ta", "Ta", "Ta", "Ta", "Ta", "Ta", "Ta", "Ta", "Ta", "Ta", "Ta", "O", "O", "Zn", "Zn", "O", "O", "O", "Zn", "O", "O", "Zn", "Zn", "Zn", "O", "Zn", "O", "Zn", "O", "O", "O", "Zn", "Zn", "O", "Zn", "O", "O", "O", "Zn", "Zn", "Zn", "Zn", "O", "Zn", "O", "Zn", "O", "Zn", "O", "Zn", "O", "Zn", "O", "Zn", "O", "Zn", "O", "Zn", "O", "Zn", "O", "Zn", "O", "Zn", "O", "Zn", "O", "Zn", "O", "Zn", "O", "Zn", "O", "Zn", "O", "Zn", "O", "Zn", "O", "Zn", "O", "Zn", "O", "Zn", "O", "Zn", "O", "Zn", "O", "O", "Zn", "Zn", "O", "Zn", "O", "Zn", "O", "Zn", "Zn", "O", "O", "O", "O", "Zn", "O", "Ta", "O", "Ta", "Ta", "Ta", "O", "Ta", "Ta", "Ta", "Ta", "Ta", "Ta", "Ta", "Ta", "Ta", "Ta", "Ta", "Ta", "Ta", "Ta", "Ta", "Ta", "Ta", "Ta", "Ta", "Ta"], "cartesian_positions_angstrom": [[-5.937, 4.033, -16.008], [-3.531, 0.093, -15.986], [-1.076, 1.339, -15.905], [-8.338, 2.659, -15.713], [-5.577, 1.69, -14.627], [-3.088, 2.911, -14.585], [-0.609, 4.127, -14.448], [-7.887, 0.209, -14.221], [-5.223, 4.413, -13.342], [-2.845, 0.433, -13.288], [-0.455, 1.528, -13.196], [-7.71, 2.841, -12.74], [-6.984, 4.628, -12.477], [-8.504, 1.125, -12.157], [-2.163, 3.253, -12.055], [-4.856, 2.16, -12.008], [-4.332, 0.245, -11.82], [-1.673, 1.094, -11.699], [-8.08, 3.209, -10.592], [-8.082, 5.217, -10.444], [-4.85, 3.028, -10.247], [-1.695, 3.377, -10.183], [-1.613, 0.092, -9.986], [-4.819, 4.998, -9.97], [-9.678, 2.644, -9.487], [-6.51, 0.54, -9.393], [-6.574, 2.524, -9.401], [-9.596, 0.665, -9.348], [-3.228, 2.552, -9.207], [-3.266, 0.598, -9.128], [-9.699, 3.236, -7.588], [-6.504, 3.202, -7.564], [-9.677, 5.218, -7.468], [-6.507, 5.188, -7.467], [-3.245, 3.223, -7.387], [-3.235, 5.189, -7.265], [-4.916, 0.61, -6.516], [-8.086, 0.629, -6.535], [-1.561, 0.629, -6.521], [-8.116, 2.608, -6.559], [-1.561, 2.61, -6.541], [-4.911, 2.588, -6.53], [-4.867, -0.008, -4.633], [-4.865, 3.242, -4.681], [-1.611, -0.002, -4.638], [-1.613, 3.247, -4.685], [-8.096, 0.002, -4.653], [-8.098, 3.244, -4.704], [-6.478, 2.62, -3.74], [-6.478, 0.64, -3.74], [-3.239, 2.62, -3.74], [-3.239, 0.64, -3.74], [0.0, 2.62, -3.74], [0.0, 0.64, -3.74], [-3.239, 0.008, -1.87], [-3.239, 3.253, -1.87], [0.0, 0.008, -1.87], [0.0, 3.253, -1.87], [-6.478, 0.008, -1.87], [-6.478, 3.253, -1.87], [-4.858, 2.62, -0.935], [-4.858, 0.64, -0.935], [-1.619, 2.62, -0.935], [-1.619, 0.64, -0.935], [-8.097, 2.62, -0.935], [-8.097, 0.64, -0.935], [-1.619, 0.008, 0.935], [-1.619, 3.253, 0.935], [-8.097, 0.008, 0.935], [-8.097, 3.253, 0.935], [-4.858, 0.008, 0.935], [-4.858, 3.253, 0.935], [-3.239, 2.62, 1.87], [-3.239, 0.64, 1.87], [0.0, 2.62, 1.87], [0.0, 0.64, 1.87], [-6.478, 2.62, 1.87], [-6.478, 0.64, 1.87], [0.0, 0.008, 3.74], [0.0, 3.253, 3.74], [-6.478, 0.008, 3.74], [-6.478, 3.253, 3.74], [-3.239, 0.008, 3.74], [-3.239, 3.253, 3.74], [-1.612, 2.631, 4.668], [-1.615, 0.636, 4.77], [-8.107, 2.602, 4.613], [-8.116, 0.624, 4.705], [-4.854, 2.572, 4.553], [-4.849, 0.61, 4.697], [-4.819, 3.223, 6.398], [-8.22, 5.191, 6.541], [-4.84, 5.172, 6.546], [-8.159, 3.218, 6.501], [-1.539, 0.027, 6.621], [-1.548, 3.268, 6.589], [-6.46, 2.508, 7.133], [-6.519, 0.562, 7.358], [-3.224, 2.641, 7.35], [-9.696, 2.605, 7.546], [-3.253, 0.689, 7.598], [0.007, 0.566, 7.791], [-3.608, 3.711, 8.938], [-6.319, 3.247, 8.943], [-6.937, -0.075, 9.15], [-9.062, 2.754, 9.493], [-2.877, 0.176, 9.549], [-1.759, 1.814, 9.556], [-9.674, 0.881, 10.062], [-4.926, 3.558, 10.418], [-7.27, 2.204, 10.418], [-1.388, 4.471, 10.53], [-2.203, 2.465, 11.443], [-9.362, 3.622, 11.495], [-4.615, 1.03, 11.575], [-7.075, 4.977, 11.838], [-1.793, -0.007, 12.703], [-9.102, 1.291, 12.924], [-6.599, 2.556, 13.099], [-4.206, 3.892, 13.092], [-6.206, 0.155, 14.486], [-3.752, 1.466, 14.356], [-8.654, 4.092, 14.356], [-1.377, 2.83, 14.241], [-5.791, 2.954, 15.846], [-3.38, 4.297, 15.746], [-8.248, 1.667, 15.766], [-0.978, 0.401, 15.657], [-5.397, 0.523, 17.258], [-3.017, 1.898, 17.121], [-7.833, 4.464, 17.181], [-0.577, 3.191, 17.047]]}, "structure_relaxed_in_r2scan": {"lattice_angstrom": [[0.0, 5.226, 0.0], [-9.716, 0.0, 0.0], [3.315, 0.658, 34.468]], "species": ["Ta", "Ta", "Ta", "Ta", "Ta", "Ta", "Ta", "Ta", "Ta", "Ta", "Ta", "Ta", "O", "O", "Zn", "Zn", "O", "O", "O", "Zn", "O", "O", "Zn", "Zn", "Zn", "O", "Zn", "O", "Zn", "O", "O", "O", "Zn", "Zn", "O", "Zn", "O", "O", "O", "Zn", "Zn", "Zn", "Zn", "O", "Zn", "O", "Zn", "O", "Zn", "O", "Zn", "O", "Zn", "O", "Zn", "O", "Zn", "O", "Zn", "O", "Zn", "O", "Zn", "O", "Zn", "O", "Zn", "O", "Zn", "O", "Zn", "O", "Zn", "O", "Zn", "O", "Zn", "O", "Zn", "O", "Zn", "O", "Zn", "O", "Zn", "O", "Zn", "O", "Zn", "O", "O", "Zn", "Zn", "O", "Zn", "O", "Zn", "O", "Zn", "Zn", "O", "O", "O", "O", "Zn", "O", "Ta", "O", "Ta", "Ta", "Ta", "O", "Ta", "Ta", "Ta", "Ta", "Ta", "Ta", "Ta", "Ta", "Ta", "Ta", "Ta", "Ta", "Ta", "Ta", "Ta", "Ta", "Ta", "Ta", "Ta", "Ta"], "cartesian_positions_angstrom": [[-5.994, 4.049, -16.035], [-3.571, 0.106, -15.996], [-1.116, 1.37, -15.965], [-8.386, 2.674, -15.757], [-5.595, 1.735, -14.674], [-3.091, 2.952, -14.565], [-0.642, 4.173, -14.51], [-7.904, 0.236, -14.151], [-5.26, 4.492, -13.368], [-2.833, 0.487, -13.303], [-0.459, 1.58, -13.253], [-7.701, 2.816, -12.755], [-7.004, 4.605, -12.42], [-8.539, 1.122, -12.152], [-2.179, 3.23, -12.051], [-4.79, 2.243, -12.073], [-4.372, 0.307, -11.843], [-1.619, 1.006, -11.702], [-8.067, 3.191, -10.571], [-8.068, 5.205, -10.478], [-4.834, 3.064, -10.252], [-1.681, 3.363, -10.178], [-1.584, 0.082, -9.997], [-4.804, 5.033, -10.006], [-9.664, 2.623, -9.501], [-6.501, 0.547, -9.399], [-6.552, 2.532, -9.422], [-9.565, 0.647, -9.333], [-3.226, 2.56, -9.22], [-3.246, 0.605, -9.134], [-9.694, 3.225, -7.58], [-6.497, 3.202, -7.561], [-9.665, 5.206, -7.477], [-6.506, 5.19, -7.494], [-3.243, 3.222, -7.382], [-3.229, 5.19, -7.286], [-4.913, 0.608, -6.52], [-8.076, 0.623, -6.528], [-1.553, 0.623, -6.519], [-8.108, 2.6, -6.569], [-1.559, 2.604, -6.55], [-4.908, 2.586, -6.537], [-4.868, -0.007, -4.645], [-4.865, 3.241, -4.679], [-1.61, -0.004, -4.647], [-1.612, 3.244, -4.684], [-8.095, -0.002, -4.66], [-8.098, 3.241, -4.702], [-6.478, 2.62, -3.74], [-6.478, 0.64, -3.74], [-3.239, 2.62, -3.74], [-3.239, 0.64, -3.74], [0.0, 2.62, -3.74], [0.0, 0.64, -3.74], [-3.239, 0.008, -1.87], [-3.239, 3.253, -1.87], [0.0, 0.008, -1.87], [0.0, 3.253, -1.87], [-6.478, 0.008, -1.87], [-6.478, 3.253, -1.87], [-4.858, 2.62, -0.935], [-4.858, 0.64, -0.935], [-1.619, 2.62, -0.935], [-1.619, 0.64, -0.935], [-8.097, 2.62, -0.935], [-8.097, 0.64, -0.935], [-1.619, 0.008, 0.935], [-1.619, 3.253, 0.935], [-8.097, 0.008, 0.935], [-8.097, 3.253, 0.935], [-4.858, 0.008, 0.935], [-4.858, 3.253, 0.935], [-3.239, 2.62, 1.87], [-3.239, 0.64, 1.87], [0.0, 2.62, 1.87], [0.0, 0.64, 1.87], [-6.478, 2.62, 1.87], [-6.478, 0.64, 1.87], [0.0, 0.008, 3.74], [0.0, 3.253, 3.74], [-6.478, 0.008, 3.74], [-6.478, 3.253, 3.74], [-3.239, 0.008, 3.74], [-3.239, 3.253, 3.74], [-1.611, 2.631, 4.688], [-1.616, 0.635, 4.771], [-8.111, 2.602, 4.625], [-8.114, 0.625, 4.694], [-4.85, 2.574, 4.568], [-4.847, 0.612, 4.689], [-4.784, 3.226, 6.406], [-8.209, 5.198, 6.544], [-4.807, 5.178, 6.55], [-8.152, 3.223, 6.502], [-1.539, 0.033, 6.645], [-1.537, 3.269, 6.597], [-6.442, 2.517, 7.123], [-6.496, 0.572, 7.322], [-3.204, 2.635, 7.394], [-9.683, 2.617, 7.572], [-3.24, 0.684, 7.625], [0.026, 0.582, 7.771], [-3.558, 3.686, 8.99], [-6.32, 3.234, 8.925], [-6.891, -0.046, 9.124], [-9.07, 2.734, 9.509], [-2.868, 0.187, 9.6], [-1.713, 1.794, 9.565], [-9.645, 0.846, 10.061], [-4.933, 3.579, 10.406], [-7.268, 2.222, 10.414], [-1.356, 4.465, 10.542], [-2.215, 2.474, 11.437], [-9.375, 3.613, 11.511], [-4.67, 1.066, 11.593], [-7.116, 4.978, 11.787], [-1.817, -0.002, 12.734], [-9.098, 1.27, 12.927], [-6.634, 2.585, 13.116], [-4.227, 3.901, 13.074], [-6.261, 0.18, 14.486], [-3.801, 1.477, 14.361], [-8.706, 4.091, 14.383], [-1.396, 2.798, 14.243], [-5.843, 2.968, 15.842], [-3.431, 4.276, 15.739], [-8.296, 1.662, 15.763], [-1.034, 0.378, 15.665], [-5.456, 0.527, 17.236], [-3.051, 1.882, 17.102], [-7.88, 4.479, 17.184], [-0.624, 3.17, 17.065]]}}], "notes_on_the_results": {"notes": ["in cells 1 and 3 one or more of the contact's atoms have at least four O neighbours, as in their oxide, which the mixed layer's thickness can miss; the barrier is that of this reacted interface", "in cell 3 the two interfaces together hold much more O than the semiconductor's formula gives, as the search could add and remove atoms; a real contact with less O to draw on could have another barrier", "at electron barriers under 0.37 eV the Fermi level is inside r²SCAN's own conduction band, whose electrons may hold the barrier up", "in 1 of its 3 cells the two crystals have mixed, so the interface isn't abrupt: the barrier there is that of the mixed layer found, and not of the contact's own crystal and face, and the interface energy includes the heat of that reaction, as far as this thin cell and short search let it go", "the search could add or remove atoms at the chemical potentials given, as if from a reservoir, and the interface energy includes what that gained; had the two crystals been their only source, with pure elements left over, the same cells would give 0.23 J/m², or less if those elements reacted in turn"]}, "run_times": ["structure search with the learned potential PET-MAD, 4 runs (132 to 196 atoms): 513 to 1,036 s each on 16 vCPUs (AMD EPYC, Intel Xeon).", "r²SCAN relaxation in our DFT code, 3 runs (132 to 196 atoms): 445 to 640 s each on 16 vCPUs (AMD EPYC, Intel Xeon).", "r²SCAN single point in our DFT code (171 atoms): 1,086 s on 16 vCPUs (AMD EPYC).", "r²SCAN single point in our DFT code (196 atoms): 160 s on 60 vCPUs (Intel Xeon).", "r²SCAN single point in our DFT code (132 atoms): 184 s on 16 vCPUs (AMD EPYC)."]}